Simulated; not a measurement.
{"film": "Mo", "face": "Mo(110)", "precursor": "MoOCl4", "co_reactants": ["Zn(C2H5)2"], "about": "A calculated cycle of thermal atomic layer deposition (ALD), in growth on one face of the film itself, so it says nothing of nucleation on another material. Its values are calculated, and use a measurement only where they say so. The precursor and the process may never have been tried, and volatility wasn't calculated. * marks an adsorbed species, (g) a gas and (s) a solid. Formulas show which atoms are joined, and no multiple bonds.", "caveat": "In rev-vdW-DF2's tests of this slab with Cl, CO and an adatom, a finer k-mesh than the energies' moved an energy of adsorption by up to 0.03 eV (1.5%), a wider cell (where the site was the same) by 0.02 eV (0.8%), and more held layers by 0.02 eV (0.9%), where the percentages are of those energies' mean size.", "series": ["Thermal ALD on Mo(110) with Zn(C2H5)2, in which the metal's precursor changes", "Thermal ALD on Mo(110) from MoOCl4, in which the co-reactant changes", "Thermal ALD from MoOCl4 and Zn(C2H5)2, in which the film or its face changes"], "conditions": "MoOCl4 at 10 Pa for 2 s, then Zn(C2H5)2 at 100 Pa for 10 s, each followed by 5 s in vacuum.", "method": {"slab": "The slab was cut from the crystal at rev-vdW-DF2's lattice (a = 3.149 Å), and is 6.7 Å thick, with its lowest 50% of atoms held.", "dft": "Plane-wave PAW DFT in our DFT code. Each adsorbed fragment and each step was calculated alone on a slab about 11 to 14 Å wide. Learned potentials proposed poses and paths, and rev-vdW-DF2 gave the structures and the adsorbates' harmonic vibrations. r²SCAN+rVV10, optB88-vdW and RPBE are single points on those. optB88-vdW is close kin to rev-vdW-DF2, so their agreement shows little. RPBE has no dispersion, and can leave a molecule unbound on those structures, which acts as a false barrier to its landing, so its kinetics means little for bulky precursors.", "network": "The steps were listed by rule: the loss of each ligand, the scissions of small fragments, chosen transfers of H and of ligands, and the ways to volatile products. A step outside that list may be faster. A metal complex or silane that any of our cycles doses is taken only in the pose in which it lands, even where a step makes it on the face. Some have a form that is lower by 0.2 to about 2 eV, so such a step can be far too slow. No step here joins C* to C2*, which can matter. The co-reactant by itself runs on all this cycle's steps, which depend on the precursor's ligands, so its own deposit, and whether growth counts as self-limited, can differ greatly between cycles on one face.", "rates": "Harmonic transition-state theory, on the adsorbates' own modes less a saddle's lowest, with those under 50 cm⁻¹ raised to that, and ideal gases with their full entropy. There's no tunnelling, and equivalent paths count once. Diffusion and a molecule's landing in its adsorbed state are assumed to have no barrier. An atom joins or leaves a solid, with no barrier, as a bare adatom. On a flat face a lone one usually lies well above the solid, so the last ligand may leave more easily at a real step or island. A metal atom can also do so with one of the face's O, as at a kink, and in a further run with one halogen. Either can give etching, which may or may not be real. Where DFT's layers of a compound film's own elements, or of Al or Zn, gather into islands, atoms also pass straight between those and the solids, which can speed etching as well as growth, though a step's values are a lone adatom's. Other atoms first have to leave theirs.", "simulation": "Our own mean-field rate equations, with 15 sites a nm² and nothing fitted to measurements, ran from the clean face for up to 100 cycles. Residues can go on building up for thousands, so even a growth that isn't marked as still changing may later fall, or stop. By-products never return, one with a metal, Si or B but no C or H leaves no faster than its vapour pressure in that functional allows (where it isn't also a reactant, and the calculated solids and 100 Pa of O2 can make it up; RPBE's is often many powers of ten above the others', and can give false etching), and the face keeps its structure. In a cycle, residues stay on top and block the face, and a solid that their chemical potentials favour is only noted. The precursor was also run by itself, on the steps that all its cycles on this face share, and once more with its metal's carbides, nitrides, oxides and phosphides free to grow and one atomic layer of the film within reach. Any carbon of its own can also become graphite, with no barrier, in a third such run, and in no other. In those three its own O, and its N except on a nitride, are crowded as its other fragments are. No other solid has a surface of its own, so the model can miss the growth of an oxide that ends a real window. The cycles ended sooner only where they repeated exactly, or were very slow to integrate. Any others are marked as still changing if their deposit varied by over 5% plus 0.005 atoms a nm² in the last 30, unless they swing. A swing's mean can depend on the time steps. Bare foreign adatoms that are under 1e-20 a site name no solid, unless the face also holds islands of them, or bare carbon chains.", "crowding": "A fragment's binding weakens as in DFT's layers of it, or of one with the same two or more atoms other than H, and steeply beyond the densest, which a small cell can make too sharp for a large ligand. Any other, and NH3, is raised by the layer's spreading pressure times its van der Waals footprint, and if it's volatile by at most its binding. Any attraction in DFT's layers is left out, unless single atoms gather into islands. A gas with a calculated vapour pressure counts as volatile above 1e-4 Pa, a sharp switch that can itself start or stop the growth. Only this cycle's own layers lend their curves, so another cycle on this face may crowd the same fragment differently. A molecule that may lie on top of the layer takes almost no room, so one that evaporates slowly can pile up past a layer. A metal complex's saddle is raised as its reactants are, and any other by the mean of its two sides. There are no hydrogen bonds between unlike species, so NH3 and H2O are hindered too much. In 5678 of our rev-vdW-DF2 calculations of a fragment or a saddle in a layer of another, made after this rule was chosen, the mean rise was 0.52 eV, and 0.80 eV by this rule, whose mean error was 0.50 eV (77% of the rises' mean size). 40% of those layers were of O, CO, Cl or F, and 75% on pure metals. A full layer can jam, since a step's products need their whole size in it, which can give a false lack of growth. Growth can be very sensitive to those sizes: making one residue 7% smaller cut one cycle's a hundredfold, and giving fragments that differ only in H their own sizes, in place of one, moved some onsets by over 200 K, in several functionals alike. The model also assumes that H crowds only H, that bare metal atoms crowd only each other, that a co-reactant's own O, N, halogen, Si, B, Al or Zn species crowd only each other (but for O beside a halide or oxide precursor), and that all the rest crowd each other. In DFT's layers those groups do crowd each other. The assumption stands in for a real layer's defects and for reactions on top of it, so the groups' amounts can add up to more than a real face holds. One further run has a single group."}, "checks_against_measurements": ["This model missed our pass mark against published processes (70% of each outcome right, and temperatures within 50 K, better than guessing their median and 75% in order). So did an earlier version, whose cases guided its changes. It ran at its own doses, on flat faces, and is fitted to no case, but wasn't built blind to any. Growth counted, self-limited or not, at any temperature that the paper tried, unless one foreign solid stayed favoured. The figures are rev-vdW-DF2's. Its new cases are too few for a pass. Of 6 processes that grew the metal, it grew it in 3, but all of those are just old cases with one more dose. In 6 that grew an oxide or a nitride, it grew no metal, but nothing else either. For 7 precursors, its temperatures of decomposition were a mean 219 K from the published ones (42% of the absolute temperature; +162 K with its sign), or 120 K (23%; +40 K) if their carbon can become graphite, against 85 K for guessing their median. Many of the published ones are only upper bounds, and one is disputed. On the old cases, which are no test of the changes, it grew the metal in 19 of the 24 that did (RPBE in 4, and rev-vdW-DF2 in 2 if every adsorbate crowds every other), and wrongly in 3 of the 11 that didn't. It was off by 78 K (16%; +58 K) in 18 lowest reported temperatures of growth, against 47 K for guessing, and by 267 K (50%; +255 K) in 8 of decomposition, or 126 K (24%; +37 K) with graphite, against 86 K. Temperatures outside 50 to 650 °C count as those ends, and without graphite 9 of the 15 precursors didn't decompose below 650 °C. Most of the processes that grew the metal burn the ligands of Ru, Rh or Ir, and none confirms the model's growth from a chloride, or of a silicide or an aluminide.", "Against the tabulated enthalpies of 26 whole reactions of 12 precursors (halides, carbonyls and RuO₄), for each molecule of precursor, the mean absolute error was 1.57 eV (47% of the mean size) in rev-vdW-DF2, 1.59 (47%) in r²SCAN+rVV10, 1.94 (57%) in optB88-vdW and 1.76 (52%) in RPBE. Every one was too far uphill in every method, so the methods' spread doesn't show this error. VASP repeated three of them in all but RPBE, and was a further 0.05 to 0.36 eV uphill (2% to 13% of the error). In rev-vdW-DF2, 93 differences between them of over 0.3 eV (5.1 on average) were 15% off, and 95% had the right sign. So rev-vdW-DF2 missed our pass mark (0.5 eV and 15%). For 3 that burn two precursors' ligands, the mean absolute error was 5.53 eV (8.9% of the mean size) in rev-vdW-DF2, 4.46 (7.1%) in r²SCAN+rVV10, 5.67 (9.1%) in optB88-vdW and 4.88 (7.8%) in RPBE. So rev-vdW-DF2 missed our pass mark (the same).", "Against 15 barriers of small molecules on Ru, Rh, Ir and NiAl, derived from measurements (three are those of functionals that match molecular beams, one of them RPBE), the mean absolute error was 0.41 eV (46% of the mean size) in rev-vdW-DF2, 0.50 (55%) in r²SCAN+rVV10, 0.35 (39%) in optB88-vdW and 0.16 (18%) in RPBE. On average rev-vdW-DF2 put the 7 from the gas 0.56 eV (77%) too low, the 5 splittings on the surface 0.29 eV (31%) too low and the 3 recombinations 0.28 eV (22%) too high. In rev-vdW-DF2, 29 differences between them of over 0.2 eV (0.87 on average) were 58% off, and 86% had the right sign. So rev-vdW-DF2 missed our pass mark (0.2 eV and 25%, with differences under 50% off and 85% right in sign). RPBE met it. Trends between faces are barely tested. No measured case had a halogen, a precursor or a large ligand, or was on Mo or a silicide.", "Against 9 binding energies of H, O and small molecules on Ru, Rh and Ir, derived from measurements, the mean absolute error was 0.33 eV (29% of the mean size) in rev-vdW-DF2, 0.49 (43%) in r²SCAN+rVV10, 0.33 (29%) in optB88-vdW and 0.29 (25%) in RPBE. In rev-vdW-DF2, all of them were too strong. RPBE's error is mostly that of NH₃ and two alkanes, which it binds too weakly or not at all. In rev-vdW-DF2, 7 differences between them of over 0.2 eV (0.61 on average) were 25% off, and 100% had the right sign. So rev-vdW-DF2 missed our pass mark (0.2 eV and 25%, with differences under 50% off and 85% right in sign). Trends between faces are barely tested. No measured case had a halogen, a precursor or a large ligand, or was on Mo or a compound."], "this_network": {"fragments": 66, "steps": {"with a saddle": 101, "with no saddle on their lowest proposed path": 4, "with an estimated top": 11, "dropped, since a fragment of theirs falls apart by itself": 9, "left out for want of a value": 3}, "layers": 13, "left_out": ["MoO(C2H5)Cl3* + H* → MoOCl3* + C2H6*", "MoCl* + H* → Mo* + HCl*", "ZnCl* + H* → Zn* + HCl*"]}, "how_steps_are_given": "Each functional's list is the reaction energy and the barrier (electronic, in eV), and log10 of the rate constant per second at 200, 300 and 400 °C. All are for the bare face, and count from reactants that lie apart, so crowding changes them. A rate is the constant times each reactant's coverage, and a landing's is for one site at its dose's pressure. The bonds and the prefactor are rev-vdW-DF2's, and the prefactor goes with the electronic barrier at 300 °C. The lists of fastest steps rank only scissions, chosen transfers and desorption, and not additions or most other reverse steps, which may be faster.", "cycle": {"simulation": "rev-vdW-DF2's at 400 °C", "outcome": "no growth of Mo, with solid MoO2 favoured", "route": "A closed route for one unit of film, which doesn't run at any useful rate. It's pieced together from the commonest steps in any of that simulation's cycles, with a preference for taking up a co-reactant and for ordinary by-products.", "net": {"reaction": "MoOCl4(g) + 4 Zn(C2H5)2(g) → Mo(s) + 4 Zn(C2H5)Cl(g) + 7/2 C2H4(g) + CO(g) + 3 H2(g)", "electronic energy, and free energy at 200, 300 and 400 °C with each gas at 1 bar, in eV": {"rev-vdW-DF2": [1.83, -3.19, -4.07, -4.95], "r²SCAN+rVV10": [2.17, -2.85, -3.73, -4.61], "optB88-vdW": [1.84, -3.18, -4.06, -4.94], "RPBE": [1.38, -3.64, -4.52, -5.4]}, "agreement": "The functionals agree on the sign at 300 °C, where they differ by up to 0.79 eV, or 19% of its mean size.", "by_other_methods": {"about": "Enthalpy at 298 K, partly from measurement. The gases and the solid's free atoms are in each method, in Gaussians, with rev-vdW-DF2's vibrations. The atoms condense by their elements' measured enthalpies of sublimation (CRC Handbook, 2000), and a compound forms from its elements in rev-vdW-DF2. It has no spin–orbit coupling, whose lowering of a heavy atom would put deposition further downhill. No rate or simulation uses it. Against the tabulated enthalpies of 12 reductions of gaseous halides and oxides by H₂, the mean absolute error was 0.46 eV (20% of the mean size) in ωB97M-V, 0.55 (23%) in ωB97M(2) and 0.35 (15%) in CCSD(T). So ωB97M-V missed our pass mark (0.5 eV and 15%). On the 26 reactions by which the slabs' methods were checked, the mean absolute error was 0.72 eV (21% of the mean size) in ωB97M-V, 0.85 (25%) in ωB97M(2) and 0.32 (9.4%) in CCSD(T). On the 3 that burn ligands, the mean absolute error was 1.68 eV (2.7% of the mean size) in ωB97M-V, 1.68 (2.7%) in ωB97M(2) and 0.32 (2.1%) in CCSD(T) (on the 1 that gave a value). No scored case had Rh or Ir.", "enthalpy_at_25_°C_eV": {"CCSD(T)": -0.76, "ωB97M-V": -1.19, "ωB97M(2)": -0.22}}}, "doses": [{"dose": "MoOCl4", "sum": "MoOCl4(g) + 4 Zn(C2H5)* → Mo(s) + 4 Zn(C2H5)Cl(g) + O*", "steps": [{"step": "MoOCl4(g) → MoOCl4*", "rev-vdW-DF2": [-6.07, 0.0, 3.7, 3.7, 3.6], "r²SCAN+rVV10": [-6.79, 0.0, 3.7, 3.7, 3.6], "optB88-vdW": [-5.98, 0.0, 3.7, 3.7, 3.6], "RPBE": [-3.88, 0.0, 3.7, 3.7, 3.6]}, {"step": "MoOCl4* → MoCl4* + O*", "note": "In DFT further bonds parted beyond its top.", "rev-vdW-DF2": [-1.16, 0.16, 10.8, 11.0, 11.2], "r²SCAN+rVV10": [-1.18, 0.18, 10.5, 10.8, 11.0], "optB88-vdW": [-1.22, 0.12, 11.1, 11.4, 11.5], "RPBE": [-1.12, 0.12, 11.1, 11.3, 11.5], "bonds_at_the_saddle": "Mo–O 2.56 Å", "log10_prefactor": 12.4}, {"step": "MoCl4* → MoCl2* + 2 Cl*, with no saddle by assumption", "note": "Many starts of MoCl4* fell apart as they relaxed on the learned potential PET-MAD, so the simulation lets it split and rejoin with no saddle, beside any path that has one. DFT didn't test that.", "reaction_energy_eV": {"rev-vdW-DF2": -0.99, "r²SCAN+rVV10": -0.95, "optB88-vdW": -0.99, "RPBE": -1.17}}, {"step": "MoCl2* → MoCl* + Cl*", "rev-vdW-DF2": [0.04, 0.38, 8.8, 9.5, 10.0], "r²SCAN+rVV10": [-0.01, 0.35, 9.1, 9.8, 10.2], "optB88-vdW": [0.06, 0.4, 8.6, 9.3, 9.9], "RPBE": [0.11, 0.49, 7.7, 8.6, 9.2], "bonds_at_the_saddle": "Mo–Cl 2.88 Å", "log10_prefactor": 12.8}, {"step": "MoCl* → Mo* + Cl*", "rev-vdW-DF2": [-0.3, 0.09, 11.7, 11.9, 12.0], "r²SCAN+rVV10": [-0.32, 0.08, 11.8, 12.0, 12.1], "optB88-vdW": [-0.28, 0.09, 11.7, 11.9, 12.0], "RPBE": [-0.19, 0.14, 11.2, 11.5, 11.6], "bonds_at_the_saddle": "Mo–Cl 2.72 Å", "log10_prefactor": 12.7}, {"step": "Zn(C2H5)* + Cl* → Zn(C2H5)Cl(g)", "times": "4", "note": "No minimum was found for Zn(C2H5)Cl*, whose pieces stand for it.", "rev-vdW-DF2": [2.59, 2.59, -10.6, -5.9, -2.7], "r²SCAN+rVV10": [2.86, 2.86, -13.4, -8.3, -4.7], "optB88-vdW": [2.61, 2.61, -10.8, -6.1, -2.8], "RPBE": [1.62, 1.62, -0.2, 2.6, 4.6], "log10_prefactor": 16.9}, {"step": "Mo* → Mo(s)", "reaction_energy_eV": {"rev-vdW-DF2": -1.12, "r²SCAN+rVV10": -1.18, "optB88-vdW": -1.03, "RPBE": -0.99}}]}, {"dose": "Zn(C2H5)2", "sum": "4 Zn(C2H5)2(g) + O* → 4 Zn(C2H5)* + 7/2 C2H4(g) + CO(g) + 3 H2(g)", "steps": [{"step": "Zn(C2H5)2(g) → Zn(C2H5)2*", "times": "4", "rev-vdW-DF2": [-1.69, 0.0, 4.9, 4.8, 4.8], "r²SCAN+rVV10": [-2.01, 0.0, 4.9, 4.8, 4.8], "optB88-vdW": [-1.71, 0.0, 4.9, 4.8, 4.8], "RPBE": [-0.44, 0.0, 4.9, 4.8, 4.5]}, {"step": "Zn(C2H5)2* → Zn(C2H5)* + C2H5*", "times": "4", "rev-vdW-DF2": [-0.85, 0.04, 12.4, 12.4, 12.4], "r²SCAN+rVV10": [-0.85, 0.09, 11.8, 12.0, 12.1], "optB88-vdW": [-0.76, 0.01, 12.6, 12.6, 12.6], "RPBE": [-0.85, 0.0, 13.0, 13.1, 13.1], "bonds_at_the_saddle": "Zn–C 2.63 Å", "log10_prefactor": 12.7}, {"step": "C2H5* → C2H4* + H*", "times": "7/2", "rev-vdW-DF2": [-0.55, 0.3, 10.9, 11.3, 11.5], "r²SCAN+rVV10": [-0.61, 0.33, 10.5, 11.0, 11.3], "optB88-vdW": [-0.51, 0.34, 10.5, 10.9, 11.3], "RPBE": [-0.42, 0.35, 10.3, 10.8, 11.1], "bonds_at_the_saddle": "C–H 1.54 Å", "log10_prefactor": 13.9}, {"step": "C2H5* → CH3CH* + H*", "times": "1/2", "rev-vdW-DF2": [-0.35, 0.59, 8.4, 9.3, 9.9], "r²SCAN+rVV10": [-0.38, 0.63, 7.9, 8.9, 9.6], "optB88-vdW": [-0.32, 0.63, 8.0, 8.9, 9.6], "RPBE": [-0.28, 0.63, 8.0, 9.0, 9.6], "bonds_at_the_saddle": "C–H 1.62 Å", "log10_prefactor": 14.5}, {"step": "C2H4* → C2H4(g)", "times": "7/2", "rev-vdW-DF2": [1.79, 1.79, -2.3, 1.1, 3.4], "r²SCAN+rVV10": [2.04, 2.04, -4.9, -1.0, 1.6], "optB88-vdW": [1.66, 1.66, -0.9, 2.2, 4.4], "RPBE": [0.95, 0.95, 6.7, 8.5, 9.7], "log10_prefactor": 16.9}, {"step": "CH3CH* → CH3C* + H*", "times": "1/2", "rev-vdW-DF2": [-0.75, 0.19, 12.7, 13.0, 13.1], "r²SCAN+rVV10": [-0.83, 0.17, 12.9, 13.1, 13.1], "optB88-vdW": [-0.77, 0.2, 12.6, 13.0, 13.1], "RPBE": [-0.84, 0.09, 13.0, 13.1, 13.1], "bonds_at_the_saddle": "C–H 1.47 Å", "log10_prefactor": 14.7}, {"step": "CH3C* → CH2C* + H*", "times": "1/2", "rev-vdW-DF2": [-0.14, 0.54, 8.0, 8.7, 9.3], "r²SCAN+rVV10": [-0.2, 0.55, 7.9, 8.7, 9.3], "optB88-vdW": [-0.08, 0.6, 7.3, 8.2, 8.9], "RPBE": [0.08, 0.68, 6.5, 7.6, 8.3], "bonds_at_the_saddle": "C–H 1.61 Å", "log10_prefactor": 13.5}, {"step": "CH2C* → CHC* + H*", "times": "1/2", "rev-vdW-DF2": [-0.94, 0.1, 11.7, 11.8, 11.9], "r²SCAN+rVV10": [-1.05, 0.08, 11.9, 12.0, 12.1], "optB88-vdW": [-0.9, 0.13, 11.4, 11.6, 11.7], "RPBE": [-0.88, 0.14, 11.3, 11.5, 11.7], "bonds_at_the_saddle": "C–H 1.19 Å", "log10_prefactor": 12.7}, {"step": "CHC* → C2* + H*", "times": "1/2", "rev-vdW-DF2": [-0.15, 1.0, 3.8, 5.5, 6.6], "r²SCAN+rVV10": [-0.21, 1.02, 3.6, 5.3, 6.5], "optB88-vdW": [-0.14, 1.05, 3.3, 5.1, 6.3], "RPBE": [-0.1, 1.05, 3.3, 5.0, 6.3], "bonds_at_the_saddle": "C–H 1.39 Å", "log10_prefactor": 14.3}, {"step": "C2* → 2 C*", "times": "1/2", "rev-vdW-DF2": [0.13, 1.78, -5.2, -2.0, 0.3], "r²SCAN+rVV10": [0.1, 1.82, -5.6, -2.3, 0.1], "optB88-vdW": [0.21, 1.78, -5.1, -1.9, 0.4], "RPBE": [0.35, 1.74, -4.7, -1.5, 0.7], "bonds_at_the_saddle": "C–C 2.06 Å", "log10_prefactor": 13.7}, {"step": "C* + O* → CO*", "rev-vdW-DF2": [1.73, 2.56, -13.8, -9.0, -5.7], "r²SCAN+rVV10": [1.88, 2.79, -16.1, -11.0, -7.4], "optB88-vdW": [1.71, 2.54, -13.5, -8.8, -5.5], "RPBE": [1.4, 2.42, -12.3, -7.8, -4.7], "bonds_at_the_saddle": "C–O 1.88 Å", "log10_prefactor": 13.5}, {"step": "CO* → CO(g)", "rev-vdW-DF2": [1.97, 1.97, -4.7, -1.1, 1.4], "r²SCAN+rVV10": [2.17, 2.17, -6.7, -2.8, -0.1], "optB88-vdW": [1.91, 1.91, -4.0, -0.5, 1.8], "RPBE": [1.45, 1.45, 0.9, 3.5, 5.3], "log10_prefactor": 16.2}, {"step": "2 H* → H2*, with no saddle by assumption", "times": "3", "note": "Many starts of H2* fell apart as they relaxed on the learned potential PET-MAD, so the simulation lets it split and rejoin with no saddle, beside any path that has one. DFT didn't test that.", "reaction_energy_eV": {"rev-vdW-DF2": 1.01, "r²SCAN+rVV10": 1.13, "optB88-vdW": 0.99, "RPBE": 0.95}}, {"step": "H2* → H2(g)", "times": "3", "rev-vdW-DF2": [0.4, 0.4, 10.5, 11.1, 11.6], "r²SCAN+rVV10": [0.49, 0.49, 9.5, 10.3, 10.9], "optB88-vdW": [0.35, 0.35, 11.0, 11.6, 11.9], "RPBE": [0.21, 0.21, 12.6, 12.8, 13.0], "log10_prefactor": 14.7}]}]}, "competing_reactions": {"fastest_steps_of_each_reactant_and_ligand": {"MoOCl4*": [{"step": "MoOCl4* → MoOCl2* + 2 Cl*, with no saddle by assumption", "note": "Many starts of MoOCl4* fell apart as they relaxed on the learned potential PET-MAD, so the simulation lets it split and rejoin with no saddle, beside any path that has one. DFT didn't test that.", "reaction_energy_eV": {"rev-vdW-DF2": -1.42, "r²SCAN+rVV10": -1.4, "optB88-vdW": -1.46, "RPBE": -1.45}}, {"step": "MoOCl4* → MoOCl3* + Cl*", "rev-vdW-DF2": [-1.06, 0.0, 12.2, 12.2, 12.2], "r²SCAN+rVV10": [-1.11, 0.0, 12.3, 12.3, 12.3], "optB88-vdW": [-1.06, 0.0, 12.3, 12.3, 12.3], "RPBE": [-0.89, 0.0, 12.3, 12.3, 12.3], "bonds_at_the_saddle": "Mo–Cl 2.58 Å", "log10_prefactor": 12.3}, {"step": "MoOCl4* + Zn* → MoOCl3* + ZnCl*", "note": "Its top isn't a converged saddle, but is held where a learned potential's was.", "rev-vdW-DF2": [-0.42, 0.11, 11.1, 11.3, 11.4], "r²SCAN+rVV10": [-0.46, 0.05, 11.7, 11.8, 11.9], "optB88-vdW": [-0.47, 0.08, 11.4, 11.6, 11.7], "RPBE": [-0.37, 0.16, 10.5, 10.8, 11.0], "log10_prefactor": 12.2}, {"step": "MoOCl4* → MoOCl4(g)", "rev-vdW-DF2": [6.07, 6.07, -46.6, -35.5, -27.7], "r²SCAN+rVV10": [6.79, 6.79, -54.3, -41.8, -33.1], "optB88-vdW": [5.98, 5.98, -45.6, -34.7, -27.0], "RPBE": [3.88, 3.88, -23.3, -16.2, -11.3], "log10_prefactor": 17.9}], "Zn(C2H5)2*": [{"step": "Zn(C2H5)2* → Zn(C2H5)* + C2H5*", "values": "as above"}, {"step": "Zn(C2H5)2* → Zn(C2H5)2(g)", "rev-vdW-DF2": [1.69, 1.69, -1.0, 2.0, 4.2], "r²SCAN+rVV10": [2.01, 2.01, -4.5, -0.8, 1.7], "optB88-vdW": [1.71, 1.71, -1.2, 1.9, 4.0], "RPBE": [0.44, 0.44, 12.2, 13.0, 13.1], "log10_prefactor": 16.9}], "C2H5*": [{"step": "C2H5* → C2H4* + H*", "values": "as above"}, {"step": "C2H5* → CH3CH* + H*", "values": "as above"}, {"step": "C2H5* → CH2* + CH3*", "rev-vdW-DF2": [-0.38, 1.25, 1.6, 3.8, 5.4], "r²SCAN+rVV10": [-0.49, 1.35, 0.5, 2.9, 4.6], "optB88-vdW": [-0.35, 1.22, 1.9, 4.1, 5.6], "RPBE": [-0.28, 1.26, 1.4, 3.7, 5.3], "bonds_at_the_saddle": "C–C 2.16 Å", "log10_prefactor": 14.8}]}, "the_precursor_alone": {"about": "One dose and purge of the precursor on the clean face at 400 °C, in rev-vdW-DF2's simulation.", "gases_given_off_less_taken_up_per_nm2": {"MoOCl4(g)": -16, "MoCl4(g)": 13, "Cl2(g)": 4.3, "MoOCl3(g)": 1.4, "MoO2Cl2(g)": 0.037}, "left_on_each_nm2": {"O*": 14}, "doubt": "For its gases to leave at 400 °C, the model's crowding has to weaken their binding: MoCl4's by at least 3.1 eV, Cl2's by at least 3.7 eV and MoOCl3's by at least 2.6 eV. On a real face they may stay, or react in another way.", "one_of_its_routes": "MoOCl4(g) → MoCl4(g) + O*", "steps": [{"step": "MoOCl4(g) → MoOCl4*", "values": "as above"}, {"step": "MoOCl4* → MoCl4* + O*", "values": "as above"}, {"step": "MoCl4* → MoCl4(g)", "rev-vdW-DF2": [5.74, 5.74, -42.1, -31.6, -24.3], "r²SCAN+rVV10": [5.91, 5.91, -43.9, -33.1, -25.5], "optB88-vdW": [5.64, 5.64, -41.0, -30.7, -23.5], "RPBE": [3.59, 3.59, -19.2, -12.7, -8.2], "log10_prefactor": 18.9}]}, "by_thermodynamics": {"about": "Each reactant's most favourable overall reaction by itself or with the film, whatever its rate, among the calculated solids and this network's gases, by rev-vdW-DF2's free energy at 300 °C.", "MoOCl4": {"reaction": "3/2 Mo(s) + MoOCl4(g) → 2 MoCl2(s) + 1/2 MoO2(s)", "electronic energy, and free energy at 200, 300 and 400 °C with each gas at 1 bar, in eV": {"rev-vdW-DF2": [-2.94, -1.76, -1.53, -1.3], "r²SCAN+rVV10": [-3.42, -2.24, -2.01, -1.78], "optB88-vdW": [-3.24, -2.06, -1.83, -1.6], "RPBE": [-1.34, -0.16, 0.08, 0.31]}, "agreement": "The functionals disagree on the sign at 300 °C, where they differ by up to 2.09 eV, or 153% of its mean size."}, "Zn(C2H5)2": {"reaction": "8 Mo(s) + Zn(C2H5)2(g) → 4 Mo2C(s) + Zn(s) + 5 H2(g)", "electronic energy, and free energy at 200, 300 and 400 °C with each gas at 1 bar, in eV": {"rev-vdW-DF2": [-1.86, -4.88, -5.28, -5.71], "r²SCAN+rVV10": [-1.35, -4.37, -4.78, -5.2], "optB88-vdW": [-1.65, -4.67, -5.07, -5.5], "RPBE": [-0.22, -3.24, -3.64, -4.07]}, "agreement": "The functionals agree on the sign at 300 °C, where they differ by up to 1.64 eV, or 35% of its mean size."}}, "decomposition_in_the_gas": {"method": "Single points in Gaussian bases in our DFT code, on PBE0-D3(BJ) structures, for the single steps that a search with the learned potential OrbMol-v2 found likeliest. Saddles have transition-state theory's rates, and bonds that break without one a ceiling, from rejoining at every collision. The rates are for 10 Pa of the vapour in 100 Pa of N2, and are forward ones alone, so less is lost where the products rejoin. Surfaces, chains and routes of several steps aren't counted, and can be far faster. Against 5 measured rates of silanes' and aluminium alkyls' eliminations at high pressure, the rates were off by a mean factor of 18.1 in ωB97M-V, 19.8 in PBE0-D3(BJ) and 86.0 in r²SCAN-D4. As free-energy barriers, in ωB97M-V, 8 differences between them of over 0.2 eV (0.68 on average) were 29% off, and 100% had the right sign. So ωB97M-V missed our pass mark (tenfold, with differences under 50% off and 85% right in sign). No transition metal's rate was checked, nor the slowing at low pressure. These rates aren't in the simulation.", "MoOCl4": {"fastest_at_400_°C": "MoOCl4 → MoOCl3 + Cl", "log10 of a ceiling on the calculated channels' forward rate per second at 200, 300 and 400 °C": {"ωB97M-V": [-3.8, -0.9, 1.0], "PBE0-D3(BJ)": [-5.6, -2.3, -0.1], "r²SCAN-D4": [-8.2, -4.3, -1.8], "ωB97M(2)": [-5.7, -2.4, -0.2], "CCSD(T)": [-4.7, -1.6, 0.4]}}, "Zn(C2H5)2": {"fastest_at_400_°C": "Zn(C2H5)2 → Zn(C2H5) + C2H5", "doubts": ["The total lacks Zn(C2H5)2 → Zn(CH3CH) + C2H6, which has no rate but may be faster."], "log10 of a ceiling on the calculated channels' forward rate per second at 200, 300 and 400 °C": {"ωB97M-V": [-8.5, -4.7, -1.7], "PBE0-D3(BJ)": [-8.0, -4.0, -0.7], "r²SCAN-D4": [-6.4, -2.9, 0.0], "ωB97M(2)": [-8.7, -5.0, -2.1], "CCSD(T)": [-8.4, -4.7, -2.1]}}}}, "simulated_growth": {"about": "Simulated every 25 °C. Growth is the metal's atoms a nm² in the last cycle, and counts from 0.15. It's unlimited, as in chemical vapour deposition, if it's over 30 or if a dose of the precursor by itself still deposits over a quarter as much after 200 to 1,900 s of it, on the shared steps, which lack any traps or routes that this cycle's add. That deposit may then still be changing, by tenfold or more. What one reactant deposits otherwise is named at about that share, and etching is a net loss of the metal. Such rates assume an endless supply of gas. Self-limited growth needn't be saturated, since the cycle may clear the residues that stop a reactant by itself. A window is where growth is self-limited, the metal's share of the deposit is within 9 at.% of the film's, the precursor doesn't go on depositing with its residues, and no foreign solid is named. One is named only if it's favoured at the end of every dose (in unlimited growth, of the precursor's), among the elements and the incomplete set of compounds, nearly all binary, that were calculated. The face also has to hold over one atom a nm² of each of its foreign elements, even if only in whole ligands, so a solid may be favoured within a window too. Of several, the one that gains most for each of its atoms is named, though another may be more stable. All four functionals put every checked deposition from a halide, a carbonyl or RuO4 too far uphill, by about half of its enthalpy's mean size, so a lack of growth, or etching, may be false even where they agree.", "doubt": "Near or below the simulated amounts of O*, DFT's layers rebuild the face or react, so their saturation is unsure, and a real face may go on reacting.", "rev-vdW-DF2": {"outcomes": {"50 to 100 °C": "no growth of Mo, with solid MoCl2 favoured", "125 to 200 °C": "no growth of Mo, with solid MoO2 favoured", "225 to 250 °C": "no growth of Mo, with solid C favoured", "275 to 650 °C": "no growth of Mo, with solid MoO2 favoured"}, "°C": [100, 150, 200, 250, 300, 350, 400], "Mo in a cycle": [0, 0, 0, 0, 0, 0, 0], "Mo from the precursor alone": [0, 0, 0, 0, 0, 0, 0], "at_400_°C_where_the_cycles_give_no_growth": {"left_on_each_nm2": {"O*": 14}}}, "r²SCAN+rVV10": {"outcomes": {"50 to 650 °C": "no growth of Mo, with solid MoO2 favoured"}, "°C": [100, 150, 200, 250, 300, 350, 400], "Mo in a cycle": [0, 0, 0, 0, 0, 0, 0], "Mo from the precursor alone": [0, 0, 0, 0, 0, 0, 0], "at_400_°C_where_the_cycles_give_no_growth": {"left_on_each_nm2": {"O*": 14}}}, "optB88-vdW": {"outcomes": {"50 to 100 °C": "no growth of Mo, with solid MoCl2 favoured", "125 to 175 °C": "no growth of Mo, with solid MoO2 favoured", "200 to 225 °C": "no growth of Mo, with solid C favoured", "250 to 650 °C": "no growth of Mo, with solid MoO2 favoured"}, "°C": [100, 150, 200, 250, 300, 350, 400], "Mo in a cycle": [0, 0, 0, 0, 0, 0, 0], "Mo from the precursor alone": [0, 0, 0, 0, 0, 0, 0], "at_400_°C_where_the_cycles_give_no_growth": {"left_on_each_nm2": {"O*": 14}}}, "RPBE": {"outcomes": {"50 to 650 °C": "no growth of Mo, with solid Mo4O11 favoured"}, "°C": [100, 150, 200, 250, 300, 350, 400], "Mo in a cycle": [0, 0, 0, 0, 0, 0, 0], "Mo from the precursor alone": [0, 0, 0, 0, 0, 0, 0], "at_400_°C_where_the_cycles_give_no_growth": {"left_on_each_nm2": {"O*": 14}}}, "rev-vdW-DF2, if every adsorbate crowds every other": {"50 to 100 °C": "no growth of Mo, with solid MoCl2 favoured", "125 to 650 °C": "no growth of Mo, with solid MoO2 favoured"}, "rev-vdW-DF2, if a metal atom can join or leave the film with one halogen, as at a kink": {"50 to 100 °C": "no growth of Mo, with solid MoCl2 favoured", "125 to 200 °C": "no growth of Mo, with solid MoO2 favoured", "225 to 250 °C": "no growth of Mo, with solid C favoured", "275 to 650 °C": "no growth of Mo, with solid MoO2 favoured"}}, "one_simulated_cycle": {"about": "Cycle 100 of rev-vdW-DF2's simulation at 400 °C, on each nm². Only the largest amounts are given.", "doses": [{"dose": "MoOCl4", "gases_given_off_less_taken_up": {}, "left_after_its_purge": {"O*": 14}}, {"dose": "Zn(C2H5)2", "gases_given_off_less_taken_up": {}, "left_after_its_purge": {"O*": 14}}]}, "simulated_window_up_to_400_°C": {"rev-vdW-DF2": "none", "r²SCAN+rVV10": "none", "optB88-vdW": "none", "RPBE": "none", "agreement": "No functional has one.", "rev-vdW-DF2, if every adsorbate crowds every other": "none", "rev-vdW-DF2, if the steps whose tops weren't found have no barrier": "none", "rev-vdW-DF2, if a metal atom can join or leave the film with one halogen, as at a kink": "none"}}